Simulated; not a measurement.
{"formula": "Ba4TiRu3O12", "space_group": "R-3m", "property": "band gap and magnetic moments under pressure", "method": {"name": "r²SCAN, from cells of slightly less and more volume with the shape and atoms relaxed, at 0 K", "program": "dft", "known_error": "In our tests of r²SCAN on nine mostly stiff crystals without moments, the gap's dE/d ln V was on average 1.0 eV from the measured one and its dE/dP 7 meV per GPa, though a soft crystal's error per GPa can be many times that, and those tests say nothing of a magnet's slopes."}, "notes": ["The remaining notes are on the crystal's structure and ground state.", "r²SCAN can choose the wrong magnetic order, or give one to a crystal that really has none."], "caution": "Some of these results are doubtful; see the notes after them.", "structure": {"cell": {"a": 5.729, "c": 28.514}, "sites": [["Ba", "6c", 0, 0, 0.1262], ["Ba", "6c", 0, 0, 0.289], ["Ti", "3a", 0, 0, 0], ["Ru", "3b", 0, 0, 0.5], ["Ru", "6c", 0, 0, 0.4109], ["O", "18h", 0.1556, 0.8444, 0.4547], ["O", "18h", 0.1645, 0.8355, 0.0391]], "relaxed_in": "r²SCAN", "starting_structure": "a guess, made by putting other elements into another crystal's structure, and relaxing or resizing it with learned potentials"}, "values": {"gap_slope_with_pressure_meV_per_GPa": -11.3, "gap_slope_with_log_volume_eV": 1.5, "least_direct_gap_slope_with_log_volume_eV": 1.0, "log_moment_slope_with_log_volume": 0.68, "hydrostatic_bulk_modulus_GPa": 133}, "ground_state": {"method": "r²SCAN", "program": "dft", "energy_above_hull_meV_per_atom": 3, "band_gap_eV": 0.33, "magnetic_order": "antiferromagnetic"}, "notes_on_the_results": {"notes": ["With 1% less and more volume (steps of 0.01 in ln V), and the shape and atoms relaxed, in the same magnetic order, the pressure changes by +1.37 and −1.29 GPa, which is a bulk modulus of 133 GPa. Each 1% of volume changes a by 0.35% and c by 0.30%.", "The r²SCAN gap changes by −15 meV when squeezed and by +15 meV when stretched, so dE/d ln V is 1.50 eV and dE/dP is −11.3 meV per GPa.", "The least direct gap changes by −10 meV when squeezed and by +10 meV when stretched, so its dE/d ln V is 1.00 eV and its dE/dP is −7.5 meV per GPa.", "The integral of the spin density's size, which is 0.22 μB per atom, changes by −0.67% when squeezed and by +0.68% when stretched, so d ln m/d ln V is 0.68.", "A slope of under 1 eV in the volume is within the method's error, so even its sign is unsure.", "The remaining notes are on the crystal's structure and ground state.", "Without a U, the gap in r²SCAN of a compound with moments on an open d shell can be several times too narrow.", "The ground state leaves out spin–orbit coupling, which is strong on Ru, and can change or remove the moments, and with them the order and any gap."]}, "run_times": {"this_property": ["r²SCAN relaxation in a fixed cell, 5 runs (20 atoms, 196 k-points, spin-polarised): from 30 s (1 step) to 69 s (6 steps) on 16 vCPUs (AMD EPYC), summing to 4.5 min.", "r²SCAN single point with band energies, 3 runs (20 atoms, 196 k-points, bands at 24 k-points, spin-polarised): 27 to 31 s each on 16 vCPUs (AMD EPYC), summing to 88 s.", "Together these used 96 vCPU-minutes."]}}